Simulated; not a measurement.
{"formula": "KInSe2", "space_group": "C2/c", "property": "the gap and the moments in a hybrid functional", "method": {"name": "a hybrid functional, starting from the crystal as relaxed in r²SCAN+rVV10", "program": "dft", "settings": {"hybrid": "r2SCANh"}, "run_in": "r²SCANh", "as_run": ["The DFT code calculated the crystal as relaxed in r²SCAN+rVV10, with no atom moved, in r²SCANh, which has 10% exact exchange at every range, with the rest of exchange and correlation from r²SCAN."], "in_general": "Bands and any moments are made self-consistent in the hybrid from the ground state's magnetic order, with atoms held and without spin–orbit coupling. The less a crystal screens, the more exact exchange it needs. In our tests against 125 nonmagnetic solids' measured gaps, HSE06 was mostly nearer where PBE0 gave under 5 eV, which averaged 0.5 too wide. PBE0 was nearer above. Beyond 6.5 eV both fell short. The DFT code gives the levels and the moments, and our own scripts find the band edges among them."}, "notes": ["The DFT code calculated the crystal as relaxed in r²SCAN+rVV10, with no atom moved, in r²SCANh, which has 10% exact exchange at every range, with the rest of exchange and correlation from r²SCAN."], "values": {"band_gap_by_r²SCANh_in_eV": 2.64}, "structure": {"cell": {"a": 11.438, "b": 11.441, "c": 15.463, "beta": 98.7}, "sites": [["K", "8f", 0.0174, 0.1684, 0.3853], ["K", "8f", 0.232, 0.416, 0.1218], ["In", "8f", 0.1019, 0.1977, 0.6515], ["In", "8f", 0.146, 0.4461, 0.8425], ["Se", "4e", 0, 0.4131, 0.25], ["Se", "4e", 0, 0.9402, 0.25], ["Se", "8f", 0.0587, 0.3107, 0.9495], ["Se", "8f", 0.1989, 0.0599, 0.5505], ["Se", "8f", 0.238, 0.1737, 0.2596]], "relaxed_in": "r²SCAN+rVV10", "starting_structure": "a measured one from the Crystallography Open Database"}, "notes_on_the_results": {"notes": ["Band gap (r²SCANh): 2.64 eV, direct, at Γ. r²SCAN+rVV10's own gap is 2.06 eV, and direct."]}, "run_times": {"this_calculation": ["r²SCANh single point with band energies (32 atoms, 9 k-points, bands at 5 k-points): 43 s on 32 vCPUs (AMD EPYC)."]}}